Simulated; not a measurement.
{"step": "BH3* + F* → BH2* + HF*", "face": "Mo(110)", "about": "Part of a network of reactions for the thermal atomic layer deposition of Mo on itself. The slab was cut from the crystal at rev-vdW-DF2's lattice (a = 3.149 Å), and is 6.7 Å thick, with its lowest 50% of atoms held. In rev-vdW-DF2's tests of this slab with Cl, CO and an adatom, a finer k-mesh than the energies' moved an energy of adsorption by up to 0.03 eV (1.5%), a wider cell (where the site was the same) by 0.02 eV (0.8%), and more held layers by 0.02 eV (0.9%), where the percentages are of those energies' mean size. ", "method": "Plane-wave PAW DFT in our DFT code. rev-vdW-DF2 made the structures and vibrations, from starts that learned potentials proposed, and r²SCAN+rVV10, optB88-vdW and RPBE are single points on those structures. optB88-vdW is close kin to rev-vdW-DF2, so their agreement shows little, and RPBE has no dispersion, so it binds large fragments too weakly. A star marks what is adsorbed. Each fragment is alone in its cell on a clean face, where a film that grows is crowded and rough. Energies are electronic, with no zero-point energy unless they say so. The slab is Mo64, with its lowest 32 atoms held, in a cell of 1.12 nm² by 22.5 Å, with a dipole correction. Its k-mesh is 2×2 shifted for structures and 3×3 for energies, which are extrapolated from a Gaussian smearing of 0.2 eV. Each energy had a search for lower electronic states. rev-vdW-DF2's also tested for a magnet, and the other methods have spin only where it found one. Wavenumbers are with the slab held still, so by the reduced mass the stretch of a bond to one of its atoms is too low, by up to about half where that atom is much the lighter. Reactants and products are each at their lowest found, and apart, from runs that aren't among those timed here. Atoms count as bonded within 1.22 times the sum of their covalent radii plus 0.1 Å, and hollows of different stacking aren't told apart.", "search": "The learned potential PET-MAD began 18 scans and 40 guesses with the bonds half made, and refined the lowest, which it also tried at 24 other places. Another learned potential climbed from 32 copies of the lowest tops. DFT tried 4 of the lowest paths, and a lower one may exist. Moves between sites and conformers are taken to be faster than the step. One calculator jumped between all these structures, which is the likely cause of any warning on its trajectory's energy.", "known_errors": ["Against 15 barriers of small molecules on Ru, Rh, Ir and NiAl, derived from measurements (three are those of functionals that match molecular beams, one of them RPBE), the mean absolute error was 0.41 eV (46% of the mean size) in rev-vdW-DF2, 0.50 (55%) in r²SCAN+rVV10, 0.35 (39%) in optB88-vdW and 0.16 (18%) in RPBE. On average rev-vdW-DF2 put the 7 from the gas 0.56 eV (77%) too low, the 5 splittings on the surface 0.29 eV (31%) too low and the 3 recombinations 0.28 eV (22%) too high. In rev-vdW-DF2, 29 differences between them of over 0.2 eV (0.87 on average) were 58% off, and 86% had the right sign. So rev-vdW-DF2 missed our pass mark (0.2 eV and 25%, with differences under 50% off and 85% right in sign). RPBE met it. Trends between faces are barely tested. No measured case had a halogen, a precursor or a large ligand, or was on Mo or a silicide.", "A random 162 steps were searched again on PET-MAD alone, about three times as hard and from another seed. In rev-vdW-DF2 its top was over 0.1 eV lower (about 14% of a typical barrier) in 24, and that much higher in 11. Only 10 of the lower ones were converged saddles that lead to the products, and those were at most 0.5 eV lower.", "As a test of the program alone, VASP made r²SCAN+rVV10 single points on the same structures for 1099 steps of smaller fragments without spin. Its barriers differed from our DFT code's by a mean 0.004 eV (0.6% of their mean size), and by at most 0.03."], "outcome": "The top is a saddle that was converged on DFT's forces, with a negative curvature along its mode. DFT relaxations from its two sides gave the structures before and after it. Those could stop at 0.05 eV/Å, so either may be a shelf and no true minimum.", "top_above_the_reactants_eV": {"rev-vdW-DF2": 1.75, "r²SCAN+rVV10": 1.88, "optB88-vdW": 1.84, "RPBE": 1.61, "range": "0.27 eV, 15% of their mean size (0.13 eV without RPBE)"}, "reaction_energy_eV": {"rev-vdW-DF2": 1.48, "r²SCAN+rVV10": 1.59, "optB88-vdW": 1.56, "RPBE": 1.27, "range": "0.32 eV, 22% of their mean size (0.11 eV without RPBE)", "signs": "agree"}, "rates": {"about": "By transition-state theory, at kT/h over the highest in free energy of the top and the two sides, with no tunnelling, diffusion or count of equivalent paths. Where two fragments meet, a constant is per site, and is to be multiplied by both coverages. The adsorbate's atoms vibrate harmonically on a rigid slab, with imaginary modes and those under 50 cm⁻¹ raised to that, which understates the entropy of what is loosely bound.", "°C": [200, 300, 400], "forward": {"rev-vdW-DF2_zero_point_change_to_the_top_eV": -0.17, "rev-vdW-DF2_prefactor_over_the_top_at_300_°C_per_s": "6.0e+13", "log10_rate_constant_per_s": {"rev-vdW-DF2": [-3.2, -0.1, 2.1], "r²SCAN+rVV10": [-4.5, -1.2, 1.1], "optB88-vdW": [-4.1, -0.9, 1.4], "RPBE": [-1.7, 1.2, 3.1], "range": [2.8, 2.4, 2.0], "range_without_RPBE": [1.3, 1.1, 1.0]}}, "backward": {"rev-vdW-DF2_zero_point_change_to_the_top_eV": -0.12, "rev-vdW-DF2_prefactor_over_the_top_at_300_°C_per_s": "1.1e+12", "log10_rate_constant_per_s": {"rev-vdW-DF2": [10.5, 10.8, 11.0], "r²SCAN+rVV10": [10.3, 10.6, 10.8], "optB88-vdW": [10.4, 10.7, 10.9], "RPBE": [9.7, 10.1, 10.4], "range": [0.8, 0.7, 0.6], "range_without_RPBE": [0.2, 0.2, 0.2]}}}, "in_rev-vdW-DF2": {"apart": {"BH3*": "B to 3 Mo; H to 1 Mo (×3)", "F*": "F to 3 Mo", "BH2*": "B to 4 Mo; H to 1 Mo (×2)", "HF*": "F to 1 Mo"}, "along_the_path": {"before": {"eV_against_the_top_on_the_structures_mesh": -1.51, "parting_B1–H4_Å": 1.37, "forming_H4–F5_Å": 3.44, "bonded": "B to 4 Mo; H to 1 Mo; H to 2 Mo; F to 3 Mo"}, "top": {"eV_against_the_top_on_the_structures_mesh": 0.0, "parting_B1–H4_Å": 1.82, "forming_H4–F5_Å": 1.23, "bonded": "B to 3 Mo; H to 1 Mo; F to 1 Mo"}, "after": {"eV_against_the_top_on_the_structures_mesh": -0.28, "parting_B1–H4_Å": 2.83, "forming_H4–F5_Å": 0.96, "bonded": "B to 4 Mo; H to 1 Mo (×2); F to 1 Mo"}}, "at_the_top": {"bonds_to_the_slab_Å": {"B1–Mo(s)": [2.16, 2.35, 2.54], "H2–Mo(s)": [1.91], "F5–Mo(s)": [2.18]}, "own_bonds_Å": {"B1–H2": 1.34, "B1–H3": 1.21, "H4–F5": 1.23}, "bader_charge_e": -1.1, "bader_charges_e": {"B1": 0.31, "H2": -0.47, "H3": -0.53, "H4": 0.28, "F5": -0.69}, "work_function_eV": {"clean": 4.84, "with_it": 4.98}, "d_band_centre_of_the_bonded_atoms_when_clean_eV": -0.21, "largest_move_of_a_slab_atom_Å": 0.1, "wavenumbers_cm-1": "1114i 84 158 199 263 352 401 421 513 614 819 906 1273 1653 2499", "structure_Å": "B1 0.00 0.00 1.58; H2 0.23 -1.31 1.71; H3 0.34 0.54 2.61; H4 -1.74 -0.49 1.74; F5 -2.80 -0.94 2.16; Mo(s) 1.20 1.29 0.03; Mo(s) -0.63 -1.33 0.00; Mo(s) -1.55 1.28 0.03; Mo(s) -3.38 -1.30 0.10"}}, "run_times": ["a search for a fragment's poses with the learned potential PET-MAD (68 atoms): 85 s on 16 vCPUs (AMD EPYC).", "a search for a step's saddles with the learned potential PET-MAD (69 atoms): 1,451 s on 16 vCPUs (Intel Xeon).", "rev-vdW-DF2 search for a saddle and its ends in our DFT code, with the learned potential PET-MAD choosing the steps, 2 runs (69 atoms): 593 to 7,509 s each on 16 vCPUs (AMD EPYC, Intel Xeon).", "rev-vdW-DF2 relaxation of a slab in our DFT code (64 atoms): 29 s on 16 vCPUs (AMD EPYC).", "rev-vdW-DF2 single point on a slab in our DFT code, with a search for lower electronic states, 3 runs (64 to 69 atoms): 19 to 273 s each on 16 vCPUs (AMD EPYC).", "r²SCAN+rVV10 single point on a slab in our DFT code, with a search for lower electronic states, 2 runs (64 to 69 atoms): 123 to 193 s each on 16 vCPUs (AMD EPYC).", "optB88-vdW single point on a slab in our DFT code, with a search for lower electronic states, 2 runs (64 to 69 atoms): 37 to 58 s each on 16 vCPUs (AMD EPYC).", "RPBE single point on a slab in our DFT code, with a search for lower electronic states, 2 runs (64 to 69 atoms): 32 to 46 s each on 16 vCPUs (AMD EPYC).", "searches for saddles and their ends with a learned potential, and not DFT (69 atoms): 5 s on one shared H100.", "rev-vdW-DF2 force constants of an adsorbate by finite differences in our DFT code (69 atoms): 645 s on 16 vCPUs (Intel Xeon)."]}